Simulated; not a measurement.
{"formula": "CaCu3Ru4O12", "space_group": "Im-3", "property": "magnetic ordering temperature, exchange couplings and magnons", "method": {"name": "r²SCAN linear response, with a classical Monte Carlo", "program": "The DFT code and UppASD 6.0.2"}, "notes": ["These values belong to the calculated collinear order, which may well not be the real one, and another order would have others.", "The spins are turned slightly, with all the electrons free to relax, and the energy is mapped on E = −Σ J e·e over pairs of unit vectors, so a positive J favours parallel spins.", "The Curie–Weiss temperature is much rougher than an ordering temperature, and can have the wrong sign where couplings compete.", "A coupling's neighbours are the number of such pairs that an atom of its first site has, on average.", "The remaining notes are on the crystal's structure and ground state.", "r²SCAN binds monovalent Cu in oxides too weakly against divalent Cu and the metal, by about 0.1 eV for each Cu atom in our test against measurement. So it makes Cu₂O unstable against CuO and Cu, though the real one is stable.", "Without a U, r²SCAN can turn an insulating oxide or halide with moments into a metal.", "r²SCAN can give a metal moments that are too large, or that the real one lacks, and can choose the wrong order."], "caution": "Some of these results are doubtful; see the notes after them.", "values": {"curie_temperature_K": 315, "mean_field_temperature_K": 475, "curie_weiss_temperature_K": 143, "model_keeps_the_order": true, "magnon_bandwidth_meV": 387, "spin_wave_stiffness_meV_Å2": 405, "exchange_stiffness_pJ_per_m": 4.0, "mean_spins_with_what_they_induce_μB": {"Cu": 0.53, "Ru": 1.64}, "chief_couplings": [{"pair": "Cu–Ru", "distance_Å": 3.21, "neighbours": 8, "spins": "opposed", "J_meV": -10.8}, {"pair": "Cu–Ru", "distance_Å": 6.15, "neighbours": 16, "spins": "opposed", "J_meV": 0.33}, {"pair": "Cu–Ru", "distance_Å": 6.15, "neighbours": 8, "spins": "opposed", "J_meV": -0.32}, {"pair": "Cu–Cu", "distance_Å": 3.71, "neighbours": 4, "spins": "parallel", "J_meV": -0.9}, {"pair": "Cu–Cu", "distance_Å": 6.42, "neighbours": 8, "spins": "parallel", "J_meV": 1.6}, {"pair": "Cu–Cu", "distance_Å": 7.41, "neighbours": 2, "spins": "parallel", "J_meV": 3.2}, {"pair": "Cu–Cu", "distance_Å": 7.41, "neighbours": 4, "spins": "parallel", "J_meV": 0.0}, {"pair": "Ru–Ru", "distance_Å": 3.71, "neighbours": 6, "spins": "parallel", "J_meV": 22.7}, {"pair": "Ru–Ru", "distance_Å": 5.24, "neighbours": 6, "spins": "parallel", "J_meV": -4.3}, {"pair": "Ru–Ru", "distance_Å": 5.24, "neighbours": 6, "spins": "parallel", "J_meV": -2.2}, {"pair": "Ru–Ru", "distance_Å": 6.42, "neighbours": 6, "spins": "parallel", "J_meV": -2.7}, {"pair": "Ru–Ru", "distance_Å": 6.42, "neighbours": 2, "spins": "parallel", "J_meV": -0.5}]}, "structure": {"cell": {"a": 7.411}, "sites": [["Ca", "2a", 0, 0, 0], ["Cu", "6b", 0, 0.5, 0.5], ["Ru", "8c", 0.25, 0.25, 0.25], ["O", "24g", 0, 0.1724, 0.3082]], "relaxed_in": "r²SCAN", "starting_structure": "a measured one from the Crystallography Open Database"}, "measured": ["Measurements find no magnetic order, at a low temperature, by nuclear magnetic resonance, on a polycrystal (a Pauli paramagnet; Krimmel et al., Physical Review B, 2009)."], "ground_state": {"method": "r²SCAN", "program": "dft", "energy_above_hull_meV_per_atom": 5, "magnetic_order": "ferrimagnetic"}, "notes_on_the_results": {"notes": ["An oxide or a halide without a gap is often a false metal, whose couplings can be far from the real crystal's.", "In this calculation it is a metal. The moment on O (0.12 μB) counts as induced, and not as a spin. Induced moments are by Hirshfeld's partitioning.", "All of one atom's couplings add up to: Cu +93.3, Ru +139 meV. In such a sum each counts as positive where it favours this order. The model fades them out between 12 and 24 Å, and each sum is of the faded ones, though the chief couplings are given whole. In the model, parallel spins lie 70 meV per spin above this order, with the structure held.", "In the model this order is stable against every small turn, so no spiral, canting or other order lies lower.", "Pairs with the small moments of Cu carry 44% of the couplings. Such moments change their size as they turn, which the model leaves out, so the temperatures are rough. In a ferrimagnet the Curie–Weiss temperature describes only the susceptibility far above the transition, and says little about the transition itself.", "The magnons are from linear spin-wave theory without anisotropy. The higher magnons would be broadened by the electrons' spin flips.", "The response is on a k-mesh of 512 points, with a smearing of 0.1 eV.", "A metal's distant couplings converge slowly. In our test on 142 metals of up to 16 atoms, by the force theorem, a k-mesh 1.5 times as fine, with the couplings faded out by 36 Å, changed the mean-field temperature by a median 1%. It changed those stiffnesses and magnon speeds that we would give as values by a median 3%, and one in ten by over 14%, and it reversed the order's stability against small turns in 9 of the metals.", "The remaining notes are on the crystal's structure and ground state.", "The ground state leaves out spin–orbit coupling, which is strong on Ru, and can change or remove the moments, and with them the order and any gap."]}, "run_times": {"this_property": ["r²SCAN single point (20 atoms, 5×5×5 k-mesh, spin-polarised, light settings): 14 s on 4 vCPUs (Intel Xeon).", "r²SCAN single point with exchange couplings (20 atoms, 8×8×8 k-mesh, spin-polarised): 8.9 min on 8 vCPUs (Intel Xeon).", "UppASD, classical Heisenberg Monte Carlo temperature scan with the model's ground state and spin waves (7 spins and 6,825 couplings per cell, supercells of some thousands of spins): 6.1 min on 4 vCPUs (AMD EPYC).", "Together these used 97 vCPU-minutes."]}}